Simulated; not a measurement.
{"formula": "AgAuTeS3", "space_group": "P2_1/m", "property": "Bader charges", "method": {"name": "r²SCAN, with Bader's analysis of the density", "program": "our DFT code", "known_error": "In our tests on over 100 crystals, our DFT code's and VASP's mean charges of an element differed by 0.01 e in the median, and by about 0.3 e at most, in perchlorates, where our DFT code's match a calculation with all the electrons."}, "notes": ["Sites are numbered by element in the order of the structure's list, and are given only where an element's atoms differ by 0.05 e or more.", "A Bader charge is not an oxidation state: in a salt it's usually smaller, and in an alloy it also counts how the atoms share the space.", "Our own script averages the atoms' charges, and gives any maximum of the density on a bond between two like atoms of a non-metal or metalloid to those atoms.", "Electrons between the atoms, as in an electride, count as an atom's unless the density has a maximum there.", "The values leave out spin–orbit coupling.", "The remaining notes are on the crystal's structure and ground state.", "The ground state's two gaps alone don't show whether spin–orbit coupling has inverted the bands.", "r²SCAN puts Cu's and Ag's filled d levels too high, so such a compound's gap is typically 0.6 to 1.1 eV too narrow, and can close."], "values": {"mean_charges_e": {"Ag": 0.36, "Au": 0.42, "Te": 0.69, "S": -0.49}, "charges_of_unlike_sites_e": {"S1": -0.44, "S2": -0.51}, "mean_basin_volumes_Å3": {"Ag": 21.3, "Au": 21.7, "Te": 27.8, "S": 23.1}}, "structure": {"cell": {"a": 4.466, "b": 7.578, "c": 8.287, "beta": 91.45}, "sites": [["Ag", "2e", 0.4898, 0.25, 0.6587], ["Au", "2a", 0, 0, 0], ["Te", "2e", 0.4426, 0.25, 0.3301], ["S", "2e", 0.2968, 0.25, 0.9411], ["S", "4f", 0.0979, 0.0067, 0.2849]], "relaxed_in": "r²SCAN", "starting_structure": "a calculated one, made by putting other elements into a structure from the Materials Project or the Crystallography Open Database and relaxing it with the learned potential PET-OMat"}, "ground_state": {"method": "r²SCAN", "program": "our DFT code", "energy_above_hull_meV_per_atom": 18, "magnetic_order": "none"}, "run_times": {"this_property": ["Our DFT code, r²SCAN single point with Bader charges (12 atoms, 320 k-points): 20 s on 16 vCPUs (AMD EPYC)."]}}